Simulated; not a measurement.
{"formula": "Ag2MnSnTe4", "space_group": "I-42m", "property": "magnetic ground state among collinear orders", "method": {"name": "r²SCAN+rVV10", "program": "dft", "known_error": "On insulators without a U in our tests, it told rightly whether a magnet has a net moment or is an antiferromagnet in 124 of 135, missed measured ordered moments by 0.4 μB on average, and gave an order to 9 of 22 that really have none. Its competing phases and elements may have used one too. Put on one zero, their energies agreed within 0.13 meV per atom in nine of ten, but about one magnetic run in fifty ended in another state."}, "notes": ["The moments are spins alone, and a site's is that within a sphere whose radius is about 0.4 of its atom's shortest bond.", "The values with spin–orbit coupling rest on a further run, with no atom moved and the spins started along c. All the others leave it out.", "The ground state's band edges weren't searched for again with spin–orbit coupling, so its gap with that may be too wide. The ground state's two gaps alone don't show whether spin–orbit coupling has inverted the bands.", "Without a U, the gap in r²SCAN+rVV10 of a compound with moments on an open d shell can be several times too narrow.", "With spin–orbit coupling a gap in r²SCAN+rVV10 is usually too narrow, unless the bands are inverted, so it needn't be nearer the real one than the gap without."], "caution": "Some of these results are doubtful; see the notes after them.", "structure": {"cell": {"a": 6.328, "c": 12.926}, "sites": [["Ag", "4d", 0, 0.5, 0.25], ["Mn", "2a", 0, 0, 0], ["Sn", "2b", 0, 0, 0.5], ["Te", "8i", 0.2464, 0.2464, 0.1252]], "relaxed_in": "r²SCAN+rVV10", "starting_structure": "a calculated one from the Materials Project"}, "values": {"magnetic_order": "antiferromagnetic", "kind_of_order_is_decided_in_this_method": true, "net_moment_μB_per_formula_unit": 0.0, "site_moments_μB": {"Mn": [4.35, -4.35]}, "with_spin_orbit": {"sizes_of_spin_moments_μB": {"Mn": 4.35}}, "without_it_on_the_same_k_points": {"sizes_of_spin_moments_μB": {"Mn": 4.35}}, "list_of_orders": [{"order": "the ground state's order (spins opposed in half of the Mn–Mn pairs at 6.33 Å and half at 7.86 Å)", "energy_meV_per_magnetic_atom": -15.6}, {"order": "spins opposed in all of the Mn–Mn pairs at 6.33 Å and half at 7.86 Å", "energy_meV_per_magnetic_atom": -7.6}, {"order": "spins opposed in none of the Mn–Mn pairs at 6.33 Å and all at 7.86 Å", "energy_meV_per_magnetic_atom": -5.5}, {"order": "parallel spins", "energy_meV_per_magnetic_atom": 0}]}, "ground_state": {"method": "r²SCAN+rVV10", "program": "dft", "energy_above_hull_meV_per_atom": 44}, "notes_on_the_results": {"notes": ["By their coarse meshes of k-points, the list's energies can be several meV off.", "Spins are opposed in half of the Mn–Mn pairs at 6.33 Å and in half at 7.86 Å. The spins form alternating (101) layers, 5.7 Å apart. With its spins parallel, the net moment is 4.99 μB per formula unit, which counts the spin outside the spheres too.", "This is the lowest state found from four collinear starts. The list's distances and energies, per Mn, are from rougher runs with fewer k-points, on the structure relaxed from parallel spins. With the full k-points, and relaxed only where that promised a gain, this state lies 15.4 meV per Mn below parallel spins. Relaxing this order promised next to no gain, so its structure is the one to which the parallel start relaxed. In the list, the state at 0 is a metal."]}}